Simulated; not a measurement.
{"formula": "Cs2TiTe3", "space_group": "Cmcm", "property": "spin–orbit splittings at the band edges", "method": {"name": "r²SCAN with spin–orbit coupling", "program": "dft", "known_error": "In our tests on 11 semiconductors with no atom heavier than tellurium, r²SCAN's split-off energies were typically 5% under the measured ones (in Carrier and Wei, arXiv:cond-mat/0403409), while its gaps are usually too narrow, and its spin splittings have had only one test against measurement (Sakano et al., arXiv:1205.3005)."}, "notes": ["The bands, and so the gap, were made self-consistent with spin–orbit coupling, with no atom moved.", "The crystal has an inversion, which with time reversal keeps every level twofold, so no band's spins are split.", "Coordinates of k are in the reciprocal axes of the conventional cell.", "The remaining notes are on the crystal's structure and ground state.", "Without spin–orbit coupling, a narrow gap in r²SCAN+rVV10 of a compound of Sb, Te, Hg or Tl can be too wide as well as too narrow."], "values": {"r²SCAN_gap_without_the_coupling_eV": 0.68, "r²SCAN_gap_with_the_coupling_eV": 0.63, "valence_top_at": "zone-boundary point k = (1, 0, 0)", "conduction_bottom_at": "zone-boundary point k = (1, 0, 0)", "valence_spin_splitting_meV": 0, "valence_spin_splitting_coefficient_α_eV_Å": 0, "conduction_spin_splitting_meV": 0, "conduction_spin_splitting_coefficient_α_eV_Å": 0}, "structure": {"cell": {"a": 13.427, "b": 10.114, "c": 7.357}, "sites": [["Cs", "8g", 0.1499, 0.1688, 0.25], ["Ti", "4c", 0, 0.5809, 0.25], ["Te", "4c", 0, 0.8362, 0.25], ["Te", "8e", 0.3615, 0, 0]], "relaxed_in": "r²SCAN+rVV10", "starting_structure": "a calculated one, made by putting other elements into a structure from the Materials Project or the Crystallography Open Database and relaxing it with the learned potential PET-OMat"}, "ground_state": {"method": "r²SCAN+rVV10", "program": "dft", "energy_above_hull_meV_per_atom": 0, "magnetic_order": "none"}, "notes_on_the_results": {"notes": ["Without the coupling, neither edge is a threefold level that lies clear of the other bands, so no split-off energy is given."]}, "run_times": {"this_property": ["r²SCAN single point, 2 runs (12 atoms): 10 s (3×3×3 k-mesh) and 19 s (105 k-points) on 4 vCPUs (Intel Xeon).", "r²SCAN single point with band energies (12 atoms, 54 k-points, bands at 72 k-points): 22 s on 16 vCPUs (Intel Xeon).", "r²SCAN single point with band energies (12 atoms, 54 k-points, bands at 8 k-points): 19 s on 4 vCPUs (Intel Xeon).", "r²SCAN+SOC single point with band energies (12 atoms, 36 k-points, with a search for the band edges over many further k-points): 36 s on 16 vCPUs (Intel Xeon).", "Together these used 19 vCPU-minutes."]}}